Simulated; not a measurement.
{"formula": "Zr2ON2", "space_group": "I4/mmm", "property": "lattice thermal conductivity", "of": {"temperature_K": 600}, "method": {"name": "the phonons' Boltzmann equation with three-phonon, four-phonon and isotope scattering, and wave-like tunnelling between branches, on forces from r²SCAN", "program": "The DFT code, phono3py 4.13 and FourPhonon 1.3, with our own scripts for the force constants", "known_error": "In our test of r²SCAN near 300 K on 7 crystals with such strongly damped phonons, it was typically a factor of 1.4 from the measured value, and mostly too low."}, "notes": ["The conductivity is a mean over directions, for the perfect lattice as it is at 0 K, whether or not that survives to this temperature.", "The force constants were fitted to the forces in 102 randomly displaced supercells, with Born charges found by perturbation theory with r²SCAN.", "The strongest bonds set the cubic forces' share, which says little of a loosely held atom.", "The carriers' medians are weighted by the heat that each mode carries, and that of the free path needn't be the product of the other two. These medians follow whichever modes still carry the heat, so more scattering can raise them.", "Branches are counted from the lowest at each wavevector.", "The phonons' mesh has 2,890 wavevectors, and a listed mode's share of the heat is that of all its equivalent wavevectors together. The modes nearest Γ also stand for the longer waves that the mesh misses, so their shares, and those of the lowest frequencies, depend on the mesh. The four-phonon rates are sampled at random, so the lifetime and share of a mode that is scattered mostly that way can be far off.", "Tunnelling between branches is in the conductivity, and is left out of the shares of the heat and of the medians.", "The crystal is taken as perfectly ordered, and any mixing of its elements on one kind of site, as in a solid solution, would usually lower the conductivity, and greatly if their masses differ widely.", "Wavevectors q are in the reciprocal axes of the conventional cell.", "The remaining notes are on the crystal's structure and ground state.", "The gap in r²SCAN is typically 20 to 30% too narrow, by our tests."], "caution": "Some of these results are doubtful; see the notes after them.", "values": {"conductivity_W_per_m_K": 10, "conductivity_by_axis_W_per_m_K": {"a": 12, "b": 12, "c": 7.1}, "isotopically_pure_conductivity_W_per_m_K": 10, "conductivity_in_100_nm_grains_W_per_m_K": 6.8, "conductivity_by_axis_within_one_100_nm_grain_W_per_m_K": {"a": 7.4, "b": 7.4, "c": 5.5}, "frequency_below_which_heat_is_carried_in_100_nm_grains_cm-1": {"50%": 94, "90%": 479}, "percent_of_heat_by_the_lowest_three_branches_in_100_nm_grains": 69, "lattice_thermal_diffusivity_mm2_per_s": 4.8, "isochoric_heat_capacity_MJ_per_m3_K": 2.14, "heat_carriers": {"median_free_path_nm": 44, "median_speed_km_per_s": 4.1, "median_lifetime_ps": 9.5, "percent_of_heat_capacity_that_carries_half_the_heat": 1.4}, "frequency_below_which_heat_is_carried_cm-1": {"50%": 66, "90%": 404}, "percent_of_heat_by_frequency_cm-1": {"0 to 100": 67, "100 to 200": 15, "200 to 300": 4, "300 to 400": 4, "400 to 500": 5, "500 to 600": 3, "over 600": 2}, "percent_of_heat_by_branch": {"1": 29, "2": 41, "3": 10, "4": 1, "5": 2, "6": 1, "7 to 15": 15}, "modes_that_carry_the_most_heat": [{"branch": 2, "at": "q = (1/17, 0, 1/5)", "equivalent_wavevectors": 8, "frequency_cm-1": 28, "speed_km_per_s": 5.0, "lifetime_ps": 86, "percent_of_heat": 5.0}, {"branch": 2, "at": "q = (1/17, 0, 0)", "equivalent_wavevectors": 4, "frequency_cm-1": 27, "speed_km_per_s": 5.3, "lifetime_ps": 130, "percent_of_heat": 4.0}, {"branch": 1, "at": "q = (1/17, 0, 0)", "equivalent_wavevectors": 4, "frequency_cm-1": 10, "speed_km_per_s": 2.2, "lifetime_ps": 330, "percent_of_heat": 1.7}, {"branch": 3, "at": "q = (1/17, 0, 0)", "equivalent_wavevectors": 4, "frequency_cm-1": 32, "speed_km_per_s": 6.3, "lifetime_ps": 37, "percent_of_heat": 1.6}, {"branch": 1, "at": "q = (1/17, 0, 1/5)", "equivalent_wavevectors": 8, "frequency_cm-1": 25, "speed_km_per_s": 3.5, "lifetime_ps": 54, "percent_of_heat": 1.5}, {"branch": 2, "at": "q = (1/17, 0, 2/5)", "equivalent_wavevectors": 8, "frequency_cm-1": 34, "speed_km_per_s": 4.4, "lifetime_ps": 45, "percent_of_heat": 1.5}, {"branch": 2, "at": "q = (2/17, 0, 1/5)", "equivalent_wavevectors": 8, "frequency_cm-1": 53, "speed_km_per_s": 4.8, "lifetime_ps": 37, "percent_of_heat": 1.4}, {"branch": 2, "at": "q = (1/17, 1/17, 1/5)", "equivalent_wavevectors": 8, "frequency_cm-1": 38, "speed_km_per_s": 4.3, "lifetime_ps": 35, "percent_of_heat": 1.3}], "heat_capacity_weighted_anharmonic_linewidth_percent_of_frequency": 4.2, "cubic_forces_at_classical_thermal_displacements_percent_of_harmonic": 18, "four_phonon_percent_of_heat_carrying_phonons_scattering": 21, "tunnelling_percent_of_conductivity": 4}, "structure": {"cell": {"a": 4.013, "c": 11.053}, "sites": [["Zr", "4e", 0, 0, 0.1776], ["O", "2a", 0, 0, 0], ["N", "4d", 0, 0.5, 0.25]], "relaxed_in": "r²SCAN", "starting_structure": "a calculated one from the Open Quantum Materials Database"}, "ground_state": {"method": "r²SCAN", "program": "dft", "energy_above_hull_meV_per_atom": 53, "magnetic_order": "none"}, "notes_on_the_results": {"notes": ["The conductivity would be 31% higher without four-phonon scattering, and 2% lower in the relaxation-time approximation.", "Our own correction for the longest sound waves, which phono3py's mesh samples poorly, gives 8% of the conductivity.", "The grains' walls are taken to scatter every phonon. The conductivity in grains includes 0.45 W/(m K) of tunnelling, which was calculated again with the walls' scattering added to the modes' widths. The values by axis within one grain include tunnelling.", "Tunnelling isn't calculated again for the mean values without four-phonon scattering and with one isotope of each element, but is held at 0.45 W/(m K).", "By the fitted force constants, the lowest optical mode at Γ is 167 cm⁻¹, moving the atoms mostly perpendicular to c, with 92% of its kinetic energy on O; and the lowest mode of the waves that double the cell, at the zone-boundary point q = (0, 0, 1), is 43 cm⁻¹, moving the atoms mostly perpendicular to c, with 85% of its kinetic energy on Zr and 15% on N. A mode can be low because its atoms are heavy, so these shares needn't show which atom is held most loosely.", "At 600 K its phonons are strongly damped. Heat then also shifts their frequencies, which is left out, and can change the value by a third or more.", "A separate calculation of its harmonic spectrum, by frozen waves, found no imaginary mode at its own wavevectors.", "The remaining notes are on the crystal's structure and ground state.", "The crystal's relaxation began in space group C2/m with 5 atoms in the primitive cell, and ended within 0.03 Å of the higher symmetry of space group I4/mmm.", "The crystal lies 53 meV per atom above another structure of this formula, one from the Materials Project in space group P1."]}, "run_times": {"this_property": ["Drawing of randomly displaced supercells: 1 s on 4 vCPUs (AMD EPYC).", "r²SCAN single point, 106 runs: from 8 s (20 atoms, 6 k-points) to 27 s (30 atoms, 12 k-points) on 4 vCPUs (Intel Xeon), summing to 25 min.", "r²SCAN DFPT permittivity and Born charges with their ground state (5 atoms, 200 k-points, further k-points of its own for the field's response): 23 s on 4 vCPUs (Intel Xeon).", "phono3py and FourPhonon, phonon Boltzmann transport with three-phonon scattering and randomly sampled four-phonon processes, after a fit of force constants to given forces (5 atoms, 2,890 three-phonon q-points): 3.1 min on 16 vCPUs (AMD EPYC).", "Together these used 2.5 vCPU-hours."]}}